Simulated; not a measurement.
{"material": "amorphous SiO₂/largely crystalline HfO₂ with an oxide layer of 50% Be and 50% La, at 3.6×10¹⁴ cations/cm²", "family": "thinner and thicker dipole layers between amorphous silica and largely crystalline hafnia", "design": {"dopant": "La", "codopant": "Be", "share": 50, "cations": 4}, "added_cations_1e14_per_cm2": {"Be": 1.81, "La": 1.81}, "method": "Learned potentials made this structure. NEP89 quenched the two films, and PET-MAD relaxed them, and then, with every mass set to 25 u, melted the middle of the stack at 5000 K, held it at 3200 K for 4.5 ps, cooled it to 1400 K in 9 ps and then to 100 K, and relaxed it. r²SCAN at 500 eV (PAW, Γ point, dipole correction) then relaxed it for up to 12 steps, towards 0.12 eV/Å. Atoms tagged 0 stayed where the potentials put them, and those tagged 2 moved as one body. The undoped stacks' and crystalline oxides' values were calculated beforehand in the DFT code, with the same PAW files. A threshold shift is the vacuum step of a blank, which is the same stack with a layer of HfO₂, less this stack's. The blank's layer has as many cations as this one. What HSE06 adds to the blank is taken from a blank with eight. No cell was tested for whether bonds still join the silica to the hafnia.", "check_against_measurements": "At this dose the method failed its check. With La, Al and Y, mean shifts from the blank were 0.165 V off, where predicting no shift gives 0.166, though the three came out in the measured order. From the stack with no layer, which wasn't the check's zero, they were 0.05 V off. The measured values were interpolated or scaled from other doses, and the other elements and quantities are unchecked at this one. No measured shift was compared for Be. Measured with La alone, in other stacks: −55 mV for each 10¹⁴/cm² (Suarez-Segovia et al., IEEE Electron Device Letters), and −0.35 V from a cap of unknown dose (Sato et al., VLSI Symposium 2008).", "limits": "There is no silicon channel, gate metal or fixed charge, and the layer was put at the interface by hand. The potentials have no explicit long-range electrostatics. PET-MAD's energies favour large dipoles more than r²SCAN's do, so it probably exaggerates differences between layers. The slab's free faces can set its gap. The melt's height is fixed by an assumed volume for each oxide, which the added thickness mostly repeats.", "note": "This is one small glass. Its step scatters from glass to glass by 0.6 to 1.2 V, depending on the layer, so only the mean of many is a prediction. A state's shares are as the DFT code divides it among the atoms, and another division would give other shares.", "zero_of_the_shifts": "The blank only adds HfO₂ to HfO₂, which should shift nothing, yet its vacuum step lies 0.21 ± 0.05 V from that of the stack with no layer, for an unknown cause. So the zero of these shifts is unsure by about that much, and those from the blank were mostly more negative than the measured ones.", "threshold_shift_of_all_cells_V": {"mean": -0.301, "standard_error": 0.077, "cells": 127, "mean_from_the_stack_with_no_layer": -0.089}, "r2SCAN": {"vacuum_step_hafnia_less_silica_eV": -1.239, "slab_gap_eV": 4.14, "highest_filled_state_shares": {"O": 0.95, "Si": 0.02, "Hf": 0.02, "Be": 0.01, "La": 0.0}, "lowest_empty_state_shares": {"O": 0.4, "Si": 0.0, "Hf": 0.6, "Be": 0.0, "La": 0.0}, "threshold_shift_V": -0.136, "largest_force_left_eV_per_angstrom": 0.084, "dopants": {"Be": {"effective_coordination_number": 2.87, "oxygen_bond_angstrom": 1.524, "share_of_its_oxygens_on_Si": 0.83, "share_of_its_oxygens_on_Hf": 0.33}, "La": {"effective_coordination_number": 4.33, "oxygen_bond_angstrom": 2.383, "share_of_its_oxygens_on_Si": 0.33, "share_of_its_oxygens_on_Hf": 0.78}}, "Si_O_Si_bridges": 40, "oxygens_on_one_Si": 16, "O_O_bonds": 0}, "structure_from_the_learned_potentials": {"cell_angstrom": [10.5, 10.5, 27.0], "elements": "O O O O Si O O Si O O O Si O O Si O O Si O O O O O O O O O O Si O Si O Si O O Si O Si O O O O Si O Si O O Si O O Si Si Si O O Si O O O O O Si Si O Si Si O Si Si Si O O O O O O O O O O Hf Hf Hf Hf Hf O Hf O O Hf Hf O O O O O O O O Hf O O O Hf Hf O Hf O O Hf Hf O Hf O O Hf O O O O O O Hf O O Hf Hf Hf O O Hf Hf Hf O Hf O O O O O O O O O Be O Be O La O O La O", "tags": "010000101011000010001100101101100111011101101010101010001111111000110110212121212221211122121222221122121221111222212111122112112111222211111221111111111", "positions_angstrom": [[1.927, 1.31, 7.408], [6.018, 0.23, 14.164], [3.949, 4.829, 5.637], [0.362, 1.265, 5.287], [1.901, 1.433, 5.775], [4.692, 8.739, 5.153], [5.752, 6.558, 11.42], [2.369, 4.428, 5.767], [0.808, 9.366, 12.108], [0.579, 6.617, 7.211], [9.352, 3.844, 11.19], [4.626, 5.848, 12.322], [9.398, 4.539, 6.988], [5.057, 4.369, 7.838], [8.849, 8.543, 5.833], [2.846, 0.21, 5.261], [1.211, 4.292, 11.748], [0.757, 1.27, 8.525], [10.086, 7.746, 5.112], [2.122, 8.178, 5.632], [9.194, 10.494, 11.322], [6.58, 2.618, 15.359], [7.41, 8.107, 5.2], [7.438, 3.297, 8.213], [5.134, 2.555, 9.527], [5.612, 6.641, 6.447], [5.088, 8.012, 9.411], [3.407, 6.897, 12.509], [5.364, 5.053, 6.407], [0.008, 6.918, 12.646], [4.584, 10.138, 14.741], [6.166, 9.104, 7.271], [8.04, 3.655, 6.736], [4.736, 8.488, 14.749], [0.201, 5.095, 9.334], [8.618, 8.363, 8.96], [9.86, 1.13, 7.72], [0.013, 9.679, 10.71], [4.11, 1.117, 11.478], [0.865, 0.065, 9.642], [2.357, 2.89, 5.214], [7.902, 9.807, 9.234], [7.167, 1.21, 14.771], [6.804, 4.389, 5.926], [0.486, 8.268, 13.365], [1.598, 4.3, 7.223], [6.899, 8.883, 11.398], [5.981, 8.136, 5.963], [6.734, 1.026, 10.967], [1.528, 5.65, 5.012], [5.197, 1.195, 10.36], [9.491, 1.085, 6.133], [6.076, 3.736, 9.0], [8.904, 10.156, 5.681], [3.611, 9.394, 7.459], [0.962, 7.053, 5.694], [6.682, 4.496, 10.261], [2.486, 4.791, 14.202], [7.61, 7.212, 9.529], [9.966, 8.383, 9.886], [7.48, 5.187, 16.355], [7.658, 10.243, 10.791], [6.31, 7.66, 10.416], [8.875, 8.168, 7.407], [4.966, 9.235, 8.35], [0.256, 5.11, 7.726], [5.264, 5.827, 13.832], [0.267, 3.873, 10.401], [3.306, 9.262, 5.86], [2.549, 3.961, 12.762], [5.052, 0.047, 9.236], [8.444, 2.309, 5.913], [2.474, 6.604, 21.926], [2.61, 7.915, 17.566], [2.47, 1.355, 21.928], [5.941, 7.908, 17.92], [5.972, 9.044, 21.984], [10.19, 8.358, 17.558], [4.219, 1.394, 19.974], [3.908, 3.06, 16.676], [9.472, 5.233, 20.454], [4.222, 2.648, 21.558], [0.723, 7.896, 21.556], [9.635, 4.486, 16.266], [7.721, 7.897, 21.556], [0.264, 0.494, 16.004], [0.918, 6.91, 17.895], [10.202, 3.547, 14.431], [7.721, 1.397, 19.973], [0.722, 2.646, 21.557], [0.567, 1.438, 17.747], [2.472, 9.045, 21.988], [0.861, 5.733, 16.269], [0.723, 4.118, 20.168], [0.718, 1.396, 19.972], [2.472, 3.796, 21.986], [9.47, 6.601, 21.926], [7.719, 6.647, 19.971], [9.811, 9.022, 14.269], [9.857, 5.071, 13.072], [5.97, 6.603, 21.926], [9.472, 3.792, 21.979], [2.542, 5.343, 18.3], [2.474, 10.483, 20.459], [9.32, 9.451, 16.228], [5.972, 1.354, 21.928], [5.972, 5.233, 20.455], [9.215, 5.877, 14.764], [9.473, 5.644, 18.17], [7.534, 6.702, 17.784], [4.342, 1.308, 17.802], [7.721, 9.37, 20.168], [5.972, 10.483, 20.458], [9.472, 9.041, 21.979], [5.972, 3.795, 21.983], [7.652, 1.456, 17.901], [4.22, 6.644, 19.969], [7.937, 7.944, 16.206], [7.763, 0.386, 16.129], [1.016, 3.186, 16.901], [9.05, 2.793, 17.341], [4.222, 4.118, 20.169], [4.221, 7.895, 21.556], [6.051, 2.732, 17.997], [3.919, 4.411, 11.969], [7.722, 2.648, 21.557], [3.426, 7.019, 14.469], [5.788, 4.05, 16.573], [4.222, 9.368, 20.169], [5.872, 5.382, 18.293], [2.462, 4.442, 16.394], [4.279, 6.937, 17.937], [9.473, 10.483, 20.456], [0.726, 9.369, 20.17], [2.472, 5.233, 20.456], [7.721, 4.119, 20.167], [5.991, 0.253, 18.416], [7.985, 5.392, 12.493], [4.155, 5.792, 16.193], [9.39, 0.275, 18.296], [1.736, 8.032, 14.352], [9.472, 1.351, 21.929], [0.721, 6.644, 19.972], [4.416, 0.179, 16.243], [7.862, 4.564, 11.176], [3.356, 0.135, 13.849], [3.373, 1.18, 12.761], [2.365, 2.385, 13.037], [7.314, 7.026, 14.111], [8.424, 1.346, 13.806], [2.408, 0.711, 18.249], [0.132, 1.263, 13.813], [0.715, 2.574, 9.548]]}, "structure_after_r2SCAN": {"cell_angstrom": [10.5, 10.5, 27.0], "elements": "O O O O Si O O Si O O O Si O O Si O O Si O O O O O O O O O O Si O Si O Si O O Si O Si O O O O Si O Si O O Si O O Si Si Si O O Si O O O O O Si Si O Si Si O Si Si Si O O O O O O O O O O Hf Hf Hf Hf Hf O Hf O O Hf Hf O O O O O O O O Hf O O O Hf Hf O Hf O O Hf Hf O Hf O O Hf O O O O O O Hf O O Hf Hf Hf O O Hf Hf Hf O Hf O O O O O O O O O Be O Be O La O O La O", "tags": "010000101011000010001100101101100111011101101010101010001111111000110110212121212221211122121222221122121221111222212111122112112111222211111221111111111", "positions_angstrom": [[1.927, 1.31, 7.408], [5.679, 0.25, 13.942], [3.949, 4.829, 5.637], [0.362, 1.265, 5.287], [1.901, 1.433, 5.775], [4.692, 8.739, 5.153], [5.658, 6.542, 11.405], [2.369, 4.428, 5.767], [0.719, 9.361, 12.063], [0.579, 6.617, 7.211], [9.235, 3.755, 11.106], [4.473, 5.782, 12.212], [9.398, 4.539, 6.988], [5.057, 4.369, 7.838], [8.849, 8.543, 5.833], [2.846, 0.21, 5.261], [1.067, 4.331, 11.666], [0.757, 1.27, 8.525], [10.086, 7.746, 5.112], [2.122, 8.178, 5.632], [9.141, 10.505, 11.27], [6.206, 2.662, 15.1], [7.41, 8.107, 5.2], [7.438, 3.297, 8.213], [5.119, 2.48, 9.418], [5.612, 6.641, 6.447], [5.057, 7.971, 9.367], [3.254, 6.843, 12.326], [5.364, 5.053, 6.407], [-0.191, 6.946, 12.532], [4.271, 10.119, 14.527], [6.166, 9.104, 7.271], [8.04, 3.655, 6.736], [4.476, 8.479, 14.588], [0.122, 5.1, 9.319], [8.564, 8.347, 8.95], [9.86, 1.13, 7.72], [-0.038, 9.673, 10.66], [4.001, 1.197, 11.414], [0.85, 0.06, 9.63], [2.357, 2.89, 5.214], [7.833, 9.781, 9.228], [6.81, 1.248, 14.547], [6.804, 4.389, 5.926], [0.276, 8.283, 13.279], [1.598, 4.3, 7.223], [6.855, 8.835, 11.385], [5.981, 8.136, 5.963], [6.663, 0.999, 10.979], [1.528, 5.65, 5.012], [5.138, 1.189, 10.355], [9.491, 1.085, 6.133], [6.045, 3.692, 8.966], [8.904, 10.156, 5.681], [3.611, 9.394, 7.459], [0.962, 7.053, 5.694], [6.559, 4.461, 10.25], [2.231, 4.798, 14.042], [7.568, 7.179, 9.51], [9.92, 8.378, 9.852], [7.117, 5.237, 16.136], [7.59, 10.223, 10.783], [6.258, 7.615, 10.388], [8.875, 8.168, 7.407], [4.966, 9.235, 8.35], [0.256, 5.11, 7.726], [5.052, 5.739, 13.742], [0.158, 3.857, 10.348], [3.306, 9.262, 5.86], [2.376, 3.934, 12.644], [5.029, -0.008, 9.287], [8.444, 2.309, 5.913], [2.067, 6.663, 21.696], [2.235, 7.996, 17.405], [2.063, 1.413, 21.699], [5.573, 7.966, 17.713], [5.564, 9.103, 21.755], [9.793, 8.395, 17.365], [3.812, 1.453, 19.745], [3.53, 3.099, 16.439], [9.065, 5.292, 20.225], [3.815, 2.706, 21.329], [0.316, 7.955, 21.326], [9.289, 4.521, 16.124], [7.314, 7.956, 21.326], [-0.115, 0.561, 15.798], [0.56, 6.979, 17.681], [9.966, 3.558, 14.313], [7.314, 1.456, 19.744], [0.315, 2.705, 21.327], [0.16, 1.49, 17.544], [2.065, 9.103, 21.758], [0.513, 5.782, 16.079], [0.316, 4.177, 19.938], [0.311, 1.454, 19.743], [2.065, 3.854, 21.756], [9.063, 6.66, 21.697], [7.312, 6.705, 19.742], [9.565, 9.036, 14.118], [9.702, 5.093, 12.976], [5.563, 6.662, 21.697], [9.065, 3.851, 21.75], [2.168, 5.41, 18.093], [2.067, 10.542, 20.23], [8.955, 9.511, 16.044], [5.564, 1.413, 21.699], [5.564, 5.292, 20.226], [8.955, 5.899, 14.617], [9.086, 5.685, 17.959], [7.152, 6.753, 17.557], [3.939, 1.356, 17.554], [7.314, 9.428, 19.939], [5.565, 10.542, 20.229], [9.065, 9.1, 21.75], [5.565, 3.854, 21.753], [7.242, 1.501, 17.678], [3.812, 6.703, 19.74], [7.575, 8.001, 15.981], [7.379, 0.433, 15.912], [0.645, 3.264, 16.802], [8.676, 2.812, 17.143], [3.814, 4.176, 19.939], [3.814, 7.954, 21.327], [5.673, 2.795, 17.73], [3.768, 4.343, 11.867], [7.315, 2.706, 21.327], [3.185, 7.006, 14.281], [5.411, 4.112, 16.303], [3.815, 9.426, 19.94], [5.482, 5.437, 18.057], [2.086, 4.483, 16.218], [3.907, 7.007, 17.729], [9.066, 10.541, 20.227], [0.318, 9.428, 19.94], [2.065, 5.291, 20.226], [7.314, 4.178, 19.938], [5.585, 0.313, 18.185], [7.859, 5.366, 12.361], [3.782, 5.837, 16.002], [8.982, 0.3, 18.065], [1.5, 8.003, 14.28], [9.065, 1.409, 21.699], [0.314, 6.702, 19.742], [4.04, 0.228, 15.997], [7.766, 4.479, 11.116], [3.044, 0.027, 13.597], [3.132, 1.155, 12.608], [2.15, 2.365, 12.902], [7.077, 7.034, 13.898], [8.083, 1.365, 13.598], [2.011, 0.761, 18.022], [-0.201, 1.301, 13.6], [0.688, 2.577, 9.526]]}, "run_times": ["melt and quench of 2 cells with the learned potential PET-MAD, 64 runs (153 atoms): 1,815 to 4,744 s each on 4 vCPUs (AMD EPYC, Intel Xeon).", "r²SCAN relaxation, 127 runs (153 atoms): 96 to 649 s each on 16 vCPUs (AMD EPYC, Intel Xeon).", "HSE06 single point, 4 runs (153 atoms): 370 to 755 s each on 16 vCPUs (AMD EPYC, Intel Xeon)."]}